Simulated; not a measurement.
{"formula": "Ti4Ni2In5", "space_group": "P2/m", "property": "Bader charges", "method": {"name": "r²SCAN, with Bader's analysis of the density", "program": "our DFT code", "known_error": "In our tests on over 100 crystals, our DFT code's and VASP's mean charges of an element differed by 0.01 e in the median, and by about 0.3 e at most, in perchlorates, where our DFT code's match a calculation with all the electrons."}, "notes": ["Sites are numbered by element in the order of the structure's list, and are given only where an element's atoms differ by 0.05 e or more.", "A Bader charge is not an oxidation state: in a salt it's usually smaller, and in an alloy it also counts how the atoms share the space.", "Our own script averages the atoms' charges, and gives any maximum of the density on a bond between two like atoms of a non-metal or metalloid to those atoms.", "Electrons between the atoms, as in an electride, count as an atom's unless the density has a maximum there.", "The remaining notes are on the crystal's structure and ground state.", "r²SCAN can give a metal moments that are too large, or that the real one lacks, and can choose the wrong order."], "caution": "The crystal's structure or ground state is in some doubt; see the notes after the results.", "values": {"mean_charges_e": {"Ti": 1.2, "Ni": -1.23, "In": -0.47}, "charges_of_unlike_sites_e": {"Ti1": 1.26, "Ti2": 1.15}, "mean_basin_volumes_Å3": {"Ti": 11.9, "Ni": 16.3, "In": 23.6}}, "structure": {"cell": {"a": 7.276, "b": 3.08, "c": 8.872, "beta": 94.72}, "sites": [["Ti", "2m", 0.302, 0, 0.562], ["Ti", "2m", 0.307, 0, 0.1557], ["Ni", "2n", 0.4251, 0.5, 0.372], ["In", "1b", 0, 0.5, 0], ["In", "2n", 0.0397, 0.5, 0.3361], ["In", "2n", 0.3504, 0.5, 0.8583]], "relaxed_in": "r²SCAN", "starting_structure": "a calculated one, made by putting other elements into a structure from the Materials Project or the Crystallography Open Database and relaxing it with the learned potential PET-OMat"}, "ground_state": {"method": "r²SCAN", "program": "our DFT code", "energy_above_hull_meV_per_atom": 19, "magnetic_order": "ferrimagnetic"}, "notes_on_the_results": {"notes": ["The remaining notes are on the crystal's structure and ground state.", "In its magnetic order, a distortion shifts atoms by up to 0.02 Å, which is averaged out in the structure that is given."]}, "run_times": {"this_property": ["Our DFT code, r²SCAN single point with Bader charges (11 atoms, 440 k-points, spin-polarised): 2.2 min on 16 vCPUs (AMD EPYC)."]}}